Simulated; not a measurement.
{"formula": "RuIr6Ga", "space_group": "P4/mmm", "property": "plasma frequency and Fermi velocity", "method": {"name": "r²SCAN", "program": "The DFT code and BoltzTraP2 26.3.1", "known_error": "In our tests on 28 metals, its plasma frequencies missed the measured ones by 13% in the median and were mostly too high, most of all in the magnets Fe and FeSn, at 1.7 and 2.6 times the measured."}, "notes": ["BoltzTraP2 interpolated the bands from 175 irreducible k-points. The sums over the Fermi surface are at 300 K, without spin–orbit coupling. The plasma frequency is Drude's, unscreened. All electrons are taken to have one mean free path λ, which isn't calculated. Correlations that make electrons heavier are left out."], "structure": {"cell": {"a": 3.832, "c": 7.686}, "sites": [["Ru", "1a", 0, 0, 0], ["Ir", "1c", 0.5, 0.5, 0], ["Ir", "1d", 0.5, 0.5, 0.5], ["Ir", "4i", 0, 0.5, 0.2444], ["Ga", "1b", 0, 0, 0.5]], "relaxed_in": "r²SCAN", "starting_structure": "a calculated one from the Alexandria database"}, "values": {"plasma_frequency_eV": 5.4, "rms_fermi_velocity_1e5_m_per_s": 5.39, "resistivity_times_mean_free_path_1e-16_ohm_m2": 9.7, "lowest_plasma_frequency_eV": 3.94, "highest_plasma_frequency_eV": 5.99, "resistivity_times_mean_free_path_along_best_axis_1e-16_ohm_m2": 8.02, "resistivity_times_mean_free_path_along_worst_axis_1e-16_ohm_m2": 16.7}, "ground_state": {"method": "r²SCAN", "program": "dft", "energy_above_hull_meV_per_atom": 32, "magnetic_order": "none"}, "notes_on_the_results": {"notes": ["The plasma frequency is 5.99 eV in the ab plane and 3.94 along c, with a root mean square of 5.40. On their own k-mesh, these sums have 0.54 states per eV and atom at the Fermi level.", "The resistivity times λ is 8.02 × 10⁻¹⁶ Ω m² in the ab plane and 16.7 along c, with a harmonic mean of 9.70."]}, "run_times": {"this_property": ["r²SCAN single point with band energies, 2 runs (8 atoms, 384 k-points): 14 s (bands at 75 k-points) and 17 s (bands at 175 k-points) on 4 vCPUs (AMD EPYC).", "r²SCAN single point with band energies (8 atoms, 384 k-points, bands at 320 k-points): 11 s on 16 vCPUs (AMD EPYC).", "BoltzTraP2, band interpolation and Boltzmann transport, 2 runs (8 atoms, 9 bands): 6 s (75 irreducible k-points) and 7 s (175 irreducible k-points) on 4 vCPUs (AMD EPYC).", "Together these used 5.9 vCPU-minutes."]}}